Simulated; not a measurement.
{"formula": "RbGe2VCl8", "space_group": "P-1", "property": "band gap", "method": {"name": "HSE06, without phonons or spin–orbit coupling", "program": "dft", "known_error": "In our tests on 44 magnetic insulators of 3d metals, HSE06 missed the measured gap, mostly an edge of absorption, by 0.7 eV on average, and was usually too wide."}, "notes": ["The least direct gap is taken within one spin.", "HSE06 can hold up moments and open a false gap in a compound that is really a metal, as many with one d electron or a mixed valence are.", "Coordinates of k are in the reciprocal axes of the conventional cell.", "The remaining notes are on the crystal's structure and ground state.", "r²SCAN+U+rVV10 can choose the wrong magnetic order, or give one to a crystal that really has none."], "caution": "The crystal's structure or ground state is in some doubt; see the notes after the results.", "structure": {"cell": {"a": 6.418, "b": 6.749, "c": 8.282, "alpha": 90.98, "beta": 90.2, "gamma": 120.05}, "sites": [["Rb", "1a", 0, 0, 0], ["Ge", "2i", 0.3325, 0.6663, 0.6636], ["V", "1b", 0, 0, 0.5], ["Cl", "2i", 0.0683, 0.7556, 0.3283], ["Cl", "2i", 0.2605, 0.3249, 0.3336], ["Cl", "2i", 0.3313, 0.0706, 0.6655], ["Cl", "2i", 0.335, 0.6758, 0.9358]], "relaxed_in": "r²SCAN+U+rVV10 (U = 1 eV on V)", "starting_structure": "a calculated one from the Alexandria database"}, "values": {"band_gap_eV": 2.38, "gap_type": "indirect", "valence_top_at": "zone-boundary point k = (0.5, 0, 0)", "conduction_bottom_at": "Γ", "least_direct_gap_eV": 2.44, "least_direct_gap_at": "zone-boundary point k = (0.5, 0, 0)", "sizes_of_the_largest_moments_within_atomic_spheres_μB": {"V": 1.73}}, "ground_state": {"method": "r²SCAN+U+rVV10", "program": "dft", "energy_above_hull_meV_per_atom": 52, "band_gap_eV": 1.12, "magnetic_order": "ferromagnetic", "kind_of_order_is_decided_in_this_method": false}, "notes_on_the_results": {"notes": ["Both edges belong to the majority spin.", "The remaining notes are on the crystal's structure and ground state.", "The crystal's relaxation moved far from the starting structure.", "The crystal's strongest bonds, judged by their lengths, formed layers before its relaxation, and now form a three-dimensional network.", "The magnetic order is undecided, since the lowest states are too close to rank with confidence.", "The gap depends on the order: in r²SCAN+U+rVV10 and on the same k-points, another state, with opposed spins and no net moment, has a gap that is 0.23 eV wider."]}, "run_times": {"this_property": ["HSE06 single point with band energies (12 atoms, 24 k-points, bands at 8 k-points, spin-polarised): 61 s on 16 vCPUs (Intel Xeon)."]}}